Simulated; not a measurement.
{"formula": "BaWTeO5F2", "space_group": "P2_1/c", "property": "relaxed structure and formation energy", "method": {"name": "r²SCAN", "program": "our DFT code", "known_error": "On oxides and halides in our tests, it missed measured formation enthalpies by 0.07 eV per atom and volumes by 1% on average. Its competing phases and elements may have used any of our builds. Put on one zero, their energies agreed within 0.13 meV per atom in nine of ten, but about one magnetic run in fifty ended in another state."}, "notes": ["A learned potential took the relaxation's first steps, and DFT finished it. No distortion of lower symmetry was looked for, except any that an order of spins or orbitals brings, so the crystal may be unstable against one.", "The values with spin–orbit coupling rest on a further run, with no atom moved. All the others leave it out. In our tests on six compounds, our DFT code and VASP differed by 0.01 eV per atom on average in the coupling's effect on the formation energy.", "The hull is built from a list of measured and predicted phases of these elements, in the same method. Most of those were relaxed by a learned potential and then loosely by DFT, which in a few left the potential's cell as it was.", "In our tests the cohesive energies of 22 transition metals missed by 0.4 eV per atom on average, and a compound carries its elements' errors in proportion.", "A label such as O1 counts that element's sites, in the structure's order.", "Our list of phases has no other structure of this formula, so none was compared.", "In a wide-gap oxide of Ti, V, Nb, Ta, Mo or W, the gap in r²SCAN is typically 0 to 15% below the measured edge of absorption, by our tests."], "structure": {"cell": {"a": 5.488, "b": 9.968, "c": 12.33, "beta": 115.14}, "sites": [["Ba", "4e", 0.0793, 0.044, 0.3378], ["W", "4e", 0.3875, 0.2349, 0.641], ["Te", "4e", 0.4287, 0.6114, 0.5714], ["O", "4e", 0.2657, 0.736, 0.7684], ["O", "4e", 0.2885, 0.0984, 0.15], ["O", "4e", 0.2925, 0.1617, 0.7588], ["O", "4e", 0.2897, 0.5147, 0.408], ["O", "4e", 0.4083, 0.2495, 0.9852], ["F", "4e", 0.0002, 0.6715, 0.9718], ["F", "4e", 0.4163, 0.0309, 0.5999]], "relaxed_in": "r²SCAN", "before_relaxation": {"source": "a measured one from the Crystallography Open Database", "space_group": "P2_1/c", "cell": {"a": 5.448, "b": 10.018, "c": 12.313, "beta": 115.42}, "sites": [["Ba", "4e", 0.0803, 0.0449, 0.3387], ["W", "4e", 0.3796, 0.2359, 0.6423], ["Te", "4e", 0.4333, 0.6135, 0.5704], ["O", "4e", 0.2703, 0.738, 0.766], ["O", "4e", 0.2789, 0.0996, 0.1499], ["O", "4e", 0.2856, 0.1639, 0.76], ["O", "4e", 0.2894, 0.5159, 0.4075], ["O", "4e", 0.4031, 0.2483, 0.9863], ["F", "4e", 0.0086, 0.6729, 0.973], ["F", "4e", 0.4126, 0.0334, 0.6025]]}}, "values": {"formation_energy_eV_per_atom": -2.521, "energy_above_hull_meV_per_atom": 0, "cohesive_energy_eV_per_atom": 5.34, "band_gap_eV": 3.68, "gap_is_direct": true, "least_direct_gap_eV": 3.68, "density_g_per_cm3": 6.17, "volume_Å3_per_atom": 15.27, "magnetic_order": "none", "formation_energy_with_spin_orbit_eV_per_atom": -2.509, "band_gap_with_spin_orbit_eV": 3.63, "least_direct_gap_with_spin_orbit_eV": 3.63, "dimensions_of_bonding": 3, "is_polar": false, "nearest_neighbours_Å": {"W–O": 1.75, "Te–O": 1.92, "W–F": 2.09, "Ba–F": 2.65}, "neighbours": {"Ba": "5 F at 2.65 to 3.21 Å and 6 O at 2.78 to 3.21 Å [1 more O at 3.45 Å]", "W": "4 O at 1.75 to 1.98 Å and 2 F at 2.09 and 2.12 Å [WO₄F₂ octahedron, uneven bonds, angles 73 to 104°]", "Te": "4 O at 1.92 to 2.07 Å", "O1": "1 W at 1.75 Å and 2 Ba at 2.83 and 3.21 Å", "O2": "1 W at 1.77 Å and 1 Ba at 3.04 Å", "O3 and O5": "1 W at 1.89 to 1.98 Å, 1 Te at 1.93 to 2.06 Å (W–O–Te 123 to 129°) and 1 Ba at 2.78 to 2.83 Å", "O4": "2 Te at 1.92 and 2.07 Å (103° apart) and 1 Ba at 2.86 Å", "F1": "1 W at 2.09 Å and 2 Ba at 2.85 and 2.86 Å", "F2": "1 W at 2.12 Å and 3 Ba (1 at 2.65, 1 at 2.97 and 1 at 3.21 Å)"}, "shortest_distances_of_other_pairs_Å": {"Ba–W": 3.86}, "lowest_mixture_of_other_formulas": [{"formula": "Ba2WO3F4", "space_group": "Cc", "share_of_atoms": 0.5, "formation_energy_eV_per_atom": -3.457, "structure_is_from": "the Materials Project"}, {"formula": "TeO2", "space_group": "P4_32_12", "share_of_atoms": 0.3, "formation_energy_eV_per_atom": -1.056, "structure_is_from": "the Materials Project"}, {"formula": "WO3", "space_group": "Pbcn", "share_of_atoms": 0.2, "formation_energy_eV_per_atom": -2.313, "structure_is_from": "the Materials Project"}], "energy_above_that_mixture_meV_per_atom": -13}, "measured": ["Measured at an unlisted temperature: a = 5.448 Å, b = 10.018 Å, c = 12.313 Å and β = 115.42° (Liang et al., Dalton Transactions, 2017; COD 7045077). The relaxed volume is 0.6% larger. In the measured cell, the relaxed fractional coordinates put every atom within 0.06 Å of its measured place.", "Measured: volume 15.17 Å³/atom (293 K, diffraction)."], "notes_on_the_results": {"notes": ["Its formula gives only the ratio of its atoms. Judged by their distances, some form Te2O6 groups.", "Through its 6 O and 5 F, Ba shares faces with 1 Ba and 2 W, edges with 1 Ba, 1 W and 1 Te, and corners with 4 Ba, 2 W and 2 Te. Through its 4 O and 2 F, W shares faces with 2 Ba, an edge with 1 Ba, and corners with 2 Ba and 2 Te. Through its 4 O, Te shares edges with 1 Ba and 1 Te, and corners with 2 Ba and 2 W.", "The formation energy is relative to bcc Ba, bcc W, trigonal Te, O₂ molecules and F₂ molecules.", "The relaxed crystal is itself among the listed phases, and the Materials Project or the COD lists a sample in its space group.", "No moments survive from a start with parallel spins.", "The band gap is direct, at the zone-boundary point k = (0.5, 0, 0). Here k is in the reciprocal axes of the conventional cell."]}, "run_times": {"relaxation_and_ground_state": ["The learned potential PET-MAD, first guess at the structure, which DFT may not use (40 atoms): 17 s on 4 vCPUs (AMD EPYC).", "Our DFT code, r²SCAN single point, 3 runs (40 atoms): from 16 s (12 k-points) to 70 s (72 k-points) on 4 vCPUs, summing to 2.2 min.", "Our DFT code, r²SCAN relaxation (40 atoms, 16 k-points, 10 steps): 94 s on 4 vCPUs (Intel Xeon Platinum 8259CL).", "Our DFT code, r²SCAN single point with band energies, 3 runs (40 atoms, 16 k-points): from 22 s (bands at 9 k-points) to 2.2 min (bands at 69 k-points) on 4 vCPUs (Intel Xeon), summing to 3.3 min.", "Our DFT code, r²SCAN+SOC single point with band energies (40 atoms, 12 k-points, bands at 11 k-points): 4 s on one H100 GPU.", "Together these used 29 vCPU-minutes and 4 s of an H100."]}}